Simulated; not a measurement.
{"formula": "Mg2Cd2TeSe3", "space_group": "C2", "property": "point defect", "of": {"defect": "Ni on Mg's site"}, "method": {"name": "HSE06 supercell at one k-point, with the atoms held where r²SCAN+rVV10 left them after a search in PBEsol, and corrected for its size", "program": "VASP 6.6.1, with our DFT code for the band gap and the permittivities, and pydefect 0.10.1 for the correction", "known_error": "Twelve levels of V to Ni in five semiconductors, none an oxide or halide, lay 0.2 eV too near the valence band on average and up to 0.75."}, "notes": ["Charges from +4 to −2 were calculated, in a supercell of 48 atoms whose images lie 11.5 Å apart. There, at one mean-value k-point, away from Γ, VASP relaxed 30 defect structures with PBEsol, and then, with r²SCAN+rVV10, the best at each charge that the defect held. A relaxation stops, often at its first step in the second functional, once it is predicted to gain under 4 meV more in the first or 8 meV in the second, and that gain is counted. One that runs out of steps may have up to 50 meV left. The size correction (after Kumagai and Oba) uses a static permittivity of 8.2 to 8.3 by axis.", "Where Ni has a partly filled d or f shell, its levels are less sure, since its structures and spins come from semilocal functionals, and a hybrid too can misplace such a shell.", "An electron that might trap itself beside it wasn't sought. Only the nearest neighbours are listed, so longer bonds may be left out.", "The remaining notes are on the crystal's structure and ground state.", "The gap in r²SCAN+rVV10 is typically 20 to 30% too narrow, by our tests.", "With spin–orbit coupling a gap in r²SCAN+rVV10 is usually too narrow, so it needn't be nearer the real one than the gap without."], "structure": {"cell": {"a": 13.672, "b": 6.128, "c": 6.129, "beta": 116.44}, "sites": [["Mg", "4c", 0.132, 0, 0.3975], ["Cd", "4c", 0.128, 0.4753, 0.8691], ["Te", "2a", 0, 0.7496, 0], ["Se", "2b", 0, 0.2245, 0.5], ["Se", "4c", 0.25, 0.2359, 0.2595]], "relaxed_in": "r²SCAN+rVV10", "starting_structure": "a calculated one from the Open Quantum Materials Database"}, "values": {"host_band_gap_eV": 2.38, "stable_charges": [0, -1], "transition_levels": [{"charges": "0/-1", "above_valence_band_eV": 2.03, "below_conduction_band_eV": 0.35}]}, "ground_state": {"method": "r²SCAN+rVV10", "program": "our DFT code", "energy_above_hull_meV_per_atom": 49, "magnetic_order": "none"}, "notes_on_the_results": {"notes": ["VASP then ran HSE06 on five of the defect's structures and on the perfect cell, with the atoms held. Those are the states that were stable in r²SCAN or might become so, with any other spin that lay lowest in PBEsol but that neither of the two could hold, and the hybrid hasn't tested any other charge. The valence-band top is the perfect cell's highest level, moved by r²SCAN's step from its k-point to the true top, and the gap of 2.4 eV is HSE06's by our DFT code. These values leave out spin–orbit coupling, which narrows the ground state's gap by 0.15 eV.", "As the Fermi level rises through the gap, the defect's charge goes from 0 to −1. (0/−1) lies 2.03 eV above the valence-band top and 0.35 eV below the conduction-band bottom. No positive state was found to be stable in the gap (though the crossing (+1/0) lies only 0.07 eV inside the valence band).", "Counting from the valence-band top, the study from r²SCAN+rVV10's energies, in the same gap, has (+1/0) at 0.43 eV; (0/−1) at 2.08 eV.", "At a charge of 0, with two unpaired electrons and 87% of the atoms' spin on one Ni, it has 3 Se at 2.41 Å and 1 Te at 2.61 Å, where Mg had 3 Se at 2.57 Å and 1 Te at 2.76 Å. At a charge of −1, with one unpaired electron and 97% of the atoms' spin on one Ni, it has 3 Se at 2.39 to 2.42 Å and 1 Te at 2.58 Å, where Mg had 3 Se at 2.57 Å and 1 Te at 2.76 Å.", "In HSE06 some of the charge is in a band at a charge of +4 and +2, so those are left out."]}, "run_times": {"this_property": ["Our DFT code, r²SCAN single point, 2 runs (8 atoms): 8 s (36 k-points) and 30 s (200 k-points) on 4 vCPUs.", "Our DFT code, r²SCAN single point with band energies (8 atoms, 36 k-points, bands at 106 k-points): 9 s on 16 vCPUs (AMD EPYC).", "Our DFT code, r²SCAN single point with band energies, 2 runs (8 atoms): 8 s (75 k-points, bands at 4 k-points) and 13 s (36 k-points, bands at 5 k-points) on 4 vCPUs.", "Our DFT code, HSE06 single point (8 atoms, 48 k-points): 44 s on 16 vCPUs (AMD EPYC).", "Our DFT code, r²SCAN DFPT Γ-point phonons, permittivity and Born charges with their ground state (8 atoms, 72 k-points, 7×7×7 k-mesh for the density and further k-points of its own for the field's response): 2.6 min on 16 vCPUs (AMD EPYC).", "pydefect, finite-size charge corrections, 38 runs: 2 to 3 s each on 4 vCPUs, summing to 1.8 min.", "Its runs, timed or not, include those on the perfect crystal, and the semilocal search for the defect's structures."]}}